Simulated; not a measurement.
{"formula": "RbAsSe2", "space_group": "C2/c", "property": "electric field gradients and quadrupole couplings", "method": {"name": "r²SCAN+rVV10", "program": "dft", "known_error": "In our tests on 74 crystals, 83 quadrupole couplings of various elements lay typically 10% from the measured ones, and within 25% four times in five, though small ones can be far off."}, "notes": ["The gradients are for atoms at rest. Vzz is the tensor's principal value of largest size. A coupling is the size of eQVzz/h, for the isotope's tabulated quadrupole moment Q (Stone, IAEA, INDC(NDS)-0833, 2021). A site's number counts its element's sites in the structure's order.", "The remaining notes are on the crystal's structure and ground state.", "The gap in r²SCAN+rVV10 is typically 20 to 30% too narrow, by our tests."], "values": {"sites": {"Rb1": {"Vzz_1e21_V_per_m2": 4.22, "asymmetry": 0.29, "isotope": "87Rb", "quadrupole_coupling_size_MHz": 13.6, "highest_NQR_line_MHz": 6.9}, "Rb2": {"Vzz_1e21_V_per_m2": -1.04, "asymmetry": 0.09, "isotope": "87Rb", "quadrupole_coupling_size_MHz": 3.36, "highest_NQR_line_MHz": 1.68}, "Rb3": {"Vzz_1e21_V_per_m2": 2.97, "asymmetry": 0.77, "isotope": "87Rb", "quadrupole_coupling_size_MHz": 9.59, "highest_NQR_line_MHz": 5.24}, "As1": {"Vzz_1e21_V_per_m2": -20.9, "asymmetry": 0.31, "Vzz_axis": "at 36° to its shortest bond (to Se)", "isotope": "75As", "quadrupole_coupling_size_MHz": 157, "highest_NQR_line_MHz": 79.9}, "As2": {"Vzz_1e21_V_per_m2": -20.5, "asymmetry": 0.33, "Vzz_axis": "at 41° to its shortest bond (to Se)", "isotope": "75As", "quadrupole_coupling_size_MHz": 154, "highest_NQR_line_MHz": 78.4}, "Se1": {"Vzz_1e21_V_per_m2": 42.0, "asymmetry": 0.08}, "Se2": {"Vzz_1e21_V_per_m2": 45.8, "asymmetry": 0.04}, "Se3": {"Vzz_1e21_V_per_m2": -38.3, "asymmetry": 0.38}, "Se4": {"Vzz_1e21_V_per_m2": -40.0, "asymmetry": 0.39}}}, "structure": {"cell": {"a": 23.221, "b": 9.885, "c": 9.393, "beta": 102.15}, "sites": [["Rb", "4e", 0, 0.0112, 0.25], ["Rb", "4e", 0, 0.4666, 0.25], ["Rb", "8f", 0.2001, 0.0793, 0.3315], ["As", "8f", 0.1077, 0.2983, 0.6503], ["As", "8f", 0.1523, 0.3574, 0.0479], ["Se", "8f", 0.0569, 0.2774, 0.9952], ["Se", "8f", 0.1031, 0.0803, 0.5586], ["Se", "8f", 0.1494, 0.4061, 0.4608], ["Se", "8f", 0.1958, 0.2804, 0.8469]], "relaxed_in": "r²SCAN+rVV10", "starting_structure": "a measured one from the Crystallography Open Database"}, "ground_state": {"method": "r²SCAN+rVV10", "program": "dft", "energy_above_hull_meV_per_atom": 0, "magnetic_order": "none"}, "notes_on_the_results": {"notes": ["By Löwdin's projections, As1's p orbital along the axis of Vzz holds 1.18 electrons, and the two across it 0.88 each on average; As2's p orbital along the axis of Vzz holds 1.19 electrons, and the two across it 0.88 each on average. These counts move charge from anions to cations, so they compare only between sites with like neighbours, and to about 0.03 electron. In our tests such counts followed large changes of a gradient, but not always those of about 10%."]}, "run_times": {"this_property": ["r²SCAN+rVV10 single point with electric field gradients (32 atoms, 48 k-points): 47 s on 16 vCPUs (AMD EPYC).", "r²SCAN+rVV10 single point (32 atoms, 48 k-points): 71 s on 16 vCPUs (AMD EPYC).", "Together these used 31 vCPU-minutes."]}}